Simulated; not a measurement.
{"film": "amorphous In–Mg oxide (In:Mg = 5:1)", "defect": "one added H", "series": "Added H atoms in amorphous In–Mg oxide (In:Mg = 5:1), from site to site", "method": "Plane-wave PAW DFT in our DFT code, at the one k-point (¼, ¼, ¼) and at the film's own fixed lattice. r²SCAN found the structures, with the middle of a smooth cutoff at 330 eV in the searches and then at 540 eV. HSE06, DD-PBE0 and HISS are single points at those structures, at 510 eV. DD-PBE0 has 1/ε∞ = 0.254 of exact exchange, by the film's calculated ε∞, and HISS is a double range-separated hybrid. An even number of electrons was relaxed without spin, and then tested for a lower magnetic state in r²SCAN, but in the hybrids only at saddles with a narrow gap. \"HSE06, relaxed\" is no single point, but has each structure converged again in HSE06. At each charge DFT relaxed starting structures about the site, and for a full shell that stayed there a learned potential proposed more. The lowest form at the site was taken, which needn't be the lowest in the cell. Where hops were searched, it then settled, step by step, into any lower minimum that it reaches with its electrons kept, either over less than 0.2 eV or, if that minimum is no hop away, by a way no higher than its lowest hop. Values are for the settled form unless they say otherwise. H was searched throughout one sphere, of radius 3.5 Å about an O, so its forms lie at different places. At +1 it's a hydroxyl. At −1 it was searched as H⁻ on metal, and separately as a hydroxyl beside two electrons that metals trap within 4.2 Å of the H, and a level takes the lower of those in each method unless it says otherwise. That second search mostly began by drawing two metals together as the O between them made way, or by making room for a lone pair on any Sn, Sb or Ge. It had no learned potential, hops or settling, so how fast its form arises is unknown, and charge 0 wasn't started from it. A formation energy has the Fermi level at the conduction edge, counts O from ½O₂ and H from ½H₂ at rest, and has Kumagai and Oba's correction for a charge's images. A level (q/q′) is the Fermi level at which those charges tie. Levels are counted from the same method's conduction edge in the perfect cell, with its atoms at rest, so a negative one is in the gap and a positive one in the band. That edge is at Γ, from a 2×2×2 mesh. Electrons that spread over more than a quarter of the atoms are the band's, and give no value. Atoms' shares and charges, lengths and harmonic wavenumbers are r²SCAN's. A free energy adds the ideal gas and three modes for each atom that comes or goes, and no other change in the film's vibrations or edges. To see whether the glass itself had relaxed, each full shell's form was undone, with any missing O put back in the best of up to 25 holes. A form one hop away wasn't, and may include such a gain. It's the end of one of the lowest few hops, and others may end lower. A metal counts as bonded to O and to H within 2.65 and 2.45 Å for In and 2.65 and 2.45 Å for Mg. A bond to O is broken or made if it passes that by 0.15 Å on both sides. Coordinates are in Å from the O, the vacant site, the H or the middle of two H.", "film's_making": "The film is modelled by 6 cubic and periodic cells of 145 atoms, with no surface and no hydrogen of their own. They're fully oxidised (In at +3, Mg at +2), so no cation dopes them, and they have no carriers. A learned potential cooled each from a melt, at 30 K/ps from 1,900 to 700 K, at no pressure. Its cations began mixed at random, and cells so small can't show whether they would separate. 2 more of this film's cells were dropped for beginning to crystallise. r²SCAN relaxed the cells to zero pressure, though a cube keeps a shear stress, mostly of 1 to 2 GPa, and aged them: it put a vacancy (neutral, and +2) or a proton at each O, or a hydride beside each metal atom, relaxed, undid that and relaxed again, and kept forms that were over 0.04 eV lower with no O–O or metal–metal bond. A wider search can still find lower ones. A sputtered or ALD film isn't made so, and its structure may differ.", "known_errors": "A random sample of defects was repeated, across some tens of amorphous oxides of In or Sn with various other cations. At the same structures, 34 r²SCAN levels differed in VASP by 0.03 eV, and 70 formation energies by 0.05 (root mean squares; 2 and 4% of the gap). From each method's conduction edge, 136 levels lay on average 0.53 eV higher in r²SCAN than in the RPA with G₀W₀'s edge, and 0.38 higher in HSE06 (20 and 14% of G₀W₀'s gap). DD-PBE0's and HISS's differed from the RPA's by 2 and 4% of it (root mean squares), though their gaps are 19 and 23% wider. None of those was a one-electron level, or that of a hydroxyl's own search. At 16 sites in ten oxides with other cations than In, Ga and Zn, about 50% more starts were added to r²SCAN's search for a hydroxyl at −1. Fourteen kept their energy within 0.05 eV. One came out 0.09 eV higher, and one 0.74 lower, which lowers its level by about a third of r²SCAN's gap. The following tests are of the same methods in amorphous In–Ga–Zn oxides. At 34 sites r²SCAN's search was repeated with twice the effort and another seed. Of their 60 forms, 49 kept their energy within 0.05 eV. Seven came out lower, by up to 0.4 eV (about 30% of r²SCAN's gap), and four higher, by up to 0.75. Forms in five compositions were relaxed again in cells eight times as large, in r²SCAN at the lower cutoff and with no new search. Some bare vacancies then gave their electrons to the band, and fell by 0.4 to 1.5 eV (30% of r²SCAN's gap or more), so the small cell can hold forms that a film wouldn't. They were all three neutral ones whose filled level lay within 0.3 eV of the conduction edge, three of 13 from there to 0.7, and seven of nine at +1 within 0.6, but none of 13 deeper forms. With electrons kept at the defect, 39 levels moved by 0.05 eV (root mean square; 4% of that gap), and 81 formation energies by 0.06, but 20 others, in which more than five atoms move over 0.5 Å, by 0.18 (15%). Those tests were made before the hydroxyl was searched at −1. With about twice the starts its energy stayed within 0.05 eV at 17 of 24 sites, fell at six, by up to 0.3 eV (about 25% of r²SCAN's gap), and rose at one, by 0.4. A site then also starts from the whole cell's other minima, which lowered about one in eight, by a median of 0.3 eV and up to 1.2. Others may be missed by as much. In cells eight times as large, 20 forms with two electrons trapped beside one H were relaxed again too. Five of the nine whose filled level lay over r²SCAN's conduction edge or within 0.3 eV of it gave them to the band, but none of 11 deeper ones. With their electrons kept, their levels moved by 0.05 eV (root mean square; 3% of r²SCAN's gap). With the hydroxyl, 13 r²SCAN levels differed in VASP by 0.02 eV (2% of the gap), and 11 lay on average 0.57 eV over the RPA's, HSE06's 0.36 over, DD-PBE0's 0.04 under and HISS's 0.06 over (19, 12, 1 and 2% of G₀W₀'s gap). The correction for images puts its whole charge at the H, which by a model of two point charges lowers its level by about 0.02 eV.", "lab_check": "Nothing that this method gives for defects in this film has been checked against measurements. Against six measured amorphous oxides with Sn or Mg, HSE06's gaps were on average 31% too narrow, and HISS's and DD-PBE0's 12 and 15% off (root mean squares). What follows is of the same method in oxides of In, Ga and Zn alone. We found no measured thermodynamic level or formation energy of this defect in an amorphous film, so those and their trends with composition are unchecked. r²SCAN and HSE06 make H a shallow donor in crystalline ZnO, In₂O₃ and β-Ga₂O₃, as H or muonium is observed to be, while DD-PBE0 and HISS put its (+1/−1) level 0.3 eV under β-Ga₂O₃'s conduction edge. In dense amorphous InGaZnO₄ each method makes the lowest H⁺ stabler than the lowest H⁻ up to the conduction edge, in all eight cells, and in HSE06 no neutral atom was stable at any of 58 sites, as measured carriers and muons imply. A hydroxyl beside two trapped electrons, which was searched after that check, is stabler than the cell's lowest H⁺ at the edge in one of them in DD-PBE0 and HISS, and in none in r²SCAN or HSE06. With no bar set, H⁻'s filled level there (at the 50 or so sites where it stood out from the valence band) was on average 27% shallower in HSE06 than a measured state that grows with H but may be OH's, and 3 to 6% deeper in HISS and DD-PBE0. Five of hydrogen's harmonic wavenumbers in crystalline ZnO and In₂O₃ were 5.3% from measured ones in r²SCAN (root mean square, with the stretches' anharmonicity taken out), which just misses our bar of 5%. HSE06's gap of amorphous InGaZnO₄ is 21% under measured ones, and DD-PBE0's and HISS's are 8 to 9% over.", "cell": {"atoms": "In50 Mg10 O85", "side_Å": 12.35, "film's_density_g/cm³": 6.47}, "site": "cell 6, site 125, an O that was chosen at random, apart from its cell's others", "cell's_gap_eV": {"r²SCAN": 1.17, "HSE06": 2.11, "DD-PBE0": 2.83, "HISS": 3.01, "HSE06, relaxed": 2.18}, "calculated_static_permittivity_in_the_correction": 14.6, "charges": [{"charge": "+1", "starting_structures": "55, of which 12 went to another place or bonding", "hydrogen_is": "a hydroxyl", "hydrogen": [{"nearest_O_Å": 0.973, "next_O_Å": 2.53, "between_those_O_Å": 3.5, "nearest_O's_metals": "In at 2.18 Å (5 O), In at 2.30 Å (6 O), In at 2.36 Å (6 O)", "Bader_charge_e": 0.6}], "from_the_chosen_site_Å": 2.95, "film's_change": {"furthest_move": "Mg by 0.68 Å", "move_over_0.5_Å": "1 Mg", "bonds_broken": "1 Mg–O", "bonds_made": "1 In–O and 1 Mg–O"}, "atoms_within_3.5_Å_xyz": "H 0.00 0.00 0.00; O 0.45 -0.63 -0.60; O -1.38 1.56 1.44; In 2.50 0.04 -0.92; O 0.39 -0.67 2.56; O 1.92 1.93 0.34; In -0.38 -2.78 -0.13; In -0.03 -0.68 -2.84; O -2.06 -1.90 0.87; O -0.73 2.55 -1.28; In -0.04 3.10 0.55; O -1.18 -2.31 -2.06; In -3.03 0.10 1.44; O -2.01 0.29 -2.80", "H's_wavenumbers_cm⁻¹": [3634, 900, 660], "formation_energy_eV": {"r²SCAN": -1.54, "HSE06": -1.44, "DD-PBE0": -1.14, "HISS": -1.19, "HSE06, relaxed": -1.43}, "of_which_the_images'_correction_in_r²SCAN_eV": 0.09, "to_add_for_a_free_energy_eV": {"for its H, against 0.05 bar of H₂": {"100 °C": 0.44, "250 °C": 0.56}}}, {"charge": "0", "searched_without": "any start from the hydroxyl beside trapped electrons, which with one electron may be a form too, and the lowest", "starting_structures": "2, of which 1 trapped their charge elsewhere in the film and 1 gave electrons to the conduction band", "no_form": "r²SCAN found none here, and the hybrids weren't tried."}, {"charge": "−1", "searched_as": "H⁻ on metal", "starting_structures": "45, of which 4 went to another place or bonding and 21 gave electrons to the conduction band", "hydrogen_is": "H on metal", "hydrogen": [{"nearest_O_Å": 2.405, "its_metals": "In at 1.90 Å (4 O), In at 1.97 Å (5 O), In at 2.29 Å (5 O)", "Bader_charge_e": -0.46}], "from_the_chosen_site_Å": 4.62, "film's_change": {"furthest_move": "O by 0.56 Å", "move_over_0.5_Å": "1 O"}, "atoms_within_3.5_Å_xyz": "H 0.00 0.00 0.00; In 1.49 -1.05 0.55; In -1.86 0.16 0.62; In -0.34 -0.62 -2.18; O 0.55 1.99 -1.24; O 0.53 -2.25 -0.92; O -0.71 2.01 1.43; O -2.07 0.39 -1.49; O 0.78 -0.69 2.45; O -1.91 -2.06 0.84; O 3.19 0.05 0.13; In 2.36 2.16 -0.24; O 1.67 -0.29 -2.77; In 0.96 1.37 2.81; In -0.99 3.21 -0.58; In -1.01 -1.82 2.76", "H's_wavenumbers_cm⁻¹": [1425, 853, 787], "highest_filled_Kohn–Sham_level_with_over_8%_on_H,_where_near_or_over_the_valence_edge_eV": {"r²SCAN": -0.94, "HSE06": -1.71, "DD-PBE0": -2.43, "HISS": -2.52, "HSE06, relaxed": -1.73}, "formation_energy_eV": {"r²SCAN": 1.31, "HSE06": 1.22, "DD-PBE0": 0.9, "HISS": 0.85, "HSE06, relaxed": 1.19}, "of_which_the_images'_correction_in_r²SCAN_eV": 0.1, "a_lower_form_one_hop_away": {"hop": "from H on metal to a hydroxyl", "barrier_in_r²SCAN_eV": 0.54, "formation_energy_eV": {"r²SCAN": 0.62, "HSE06": 0.4, "DD-PBE0": 0.12, "HISS": 0.18, "HSE06, relaxed": 0.34}}, "to_add_for_a_free_energy_eV": {"for its H, against 0.05 bar of H₂": {"100 °C": 0.31, "250 °C": 0.43}}}, {"charge": "−1", "searched_as": "a hydroxyl beside two trapped electrons", "starting_structures": "93, of which 70 gave electrons to the conduction band, 5 trapped their charge elsewhere in the film and 8 went to another place or bonding, but the structure given came from a search of the whole cell, whose runs are in that one's record", "hydrogen_is": "a hydroxyl", "hydrogen": [{"nearest_O_Å": 0.98, "next_O_Å": 2.12, "between_those_O_Å": 3.03, "nearest_O's_metals": "In at 2.19 Å (5 O), In at 2.26 Å (6 O), In at 2.64 Å (6 O)", "Bader_charge_e": 0.59}], "trapped_electrons": {"of_the_highest_filled_level": "In with 4 O has 16% (and gains 0.55 e), In with 4 O has 14% (and gains 0.45 e)", "closest_of_those_metals": "In–In at 2.85 Å, against 3.55 in the perfect film"}, "from_the_chosen_site_Å": 3.0, "film's_change": {"furthest_move": "O by 1.63 Å", "move_over_0.5_Å": "3 O and 1 In", "bonds_broken": "3 In–O", "bonds_made": "2 In–O and 1 Mg–O"}, "atoms_within_3.5_Å_xyz": "H 0.00 0.00 0.00; O 0.14 -0.30 0.92; O 0.02 -0.21 -2.11; O -1.77 1.79 0.09; In -0.87 1.41 2.00; In 2.28 -0.75 1.16; In -0.62 -2.15 -1.49; O 1.54 2.07 -0.98; O -2.43 -1.66 -0.46; In 2.01 0.30 -2.24; In -1.80 -1.96 1.61; O 2.91 -0.96 -0.82; O -2.64 -0.06 2.11; In -0.39 3.25 -0.85; O -0.40 -3.29 0.79; In -3.40 0.31 0.06", "H's_wavenumbers_cm⁻¹": [3491, 960, 838], "trapped_electrons'_Kohn–Sham_level_eV": {"r²SCAN": 0.1, "HSE06": -0.35, "DD-PBE0": -1.01, "HISS": -0.78, "HSE06, relaxed": -0.55}, "formation_energy_eV": {"r²SCAN": 0.59, "HSE06": 0.47, "DD-PBE0": 0.17, "HISS": 0.33, "HSE06, relaxed": 0.4}, "of_which_the_images'_correction_in_r²SCAN_eV": 0.09, "to_add_for_a_free_energy_eV": {"for its H, against 0.05 bar of H₂": {"100 °C": 0.44}}}], "level_(+1/−1)_from_the_conduction_edge_eV": {"r²SCAN": 1.07, "HSE06": 0.96, "DD-PBE0": 0.65, "HISS": 0.76, "HSE06, relaxed": 0.92}, "that_level_with_each_form_at_−1_eV": {"searched as H⁻ on metal": {"r²SCAN": 1.43, "HSE06": 1.33, "DD-PBE0": 1.02, "HISS": 1.02, "HSE06, relaxed": 1.31}, "searched as a hydroxyl beside two trapped electrons": {"r²SCAN": 1.07, "HSE06": 0.96, "DD-PBE0": 0.65, "HISS": 0.76, "HSE06, relaxed": 0.92}}, "that_level_with_the_lower_forms_one_hop_away_eV": {"r²SCAN": 1.07, "HSE06": 0.92, "DD-PBE0": 0.63, "HISS": 0.68, "HSE06, relaxed": 0.89}, "stable_charge_at_the_conduction_edge,_before_any_hop": {"r²SCAN": "+1", "HSE06": "+1", "DD-PBE0": "+1", "HISS": "+1", "HSE06, relaxed": "+1"}, "those_methods_agree_on_it": true, "notes": ["At charge +1, the film doesn't go back once the defect is undone, but in r²SCAN stays 0.05 eV over where it began.", "In the first form at −1, it settled outside the places or the bonding that were searched, and the values are for where it went.", "In the second form at −1, in r²SCAN, the highest filled level lies over the conduction edge or within 0.3 eV of it, so in a larger cell the band may take its electrons."], "note_on_the_runs": "A run of rough relaxations has up to four, with the time of all and the steps of the longest.", "run_times": ["rough r²SCAN relaxations of a search, in our DFT code, 59 runs (145 to 146 atoms): 55 to 1,998 s each on 4 vCPUs (AMD EPYC, Intel Xeon).", "relaxations with a learned potential, and not DFT, 2 runs (146 atoms): 6 to 8 s each on one shared H100.", "r²SCAN relaxation and single point, in our DFT code, 6 runs (145 to 146 atoms): 131 to 436 s each on 8 vCPUs (AMD EPYC, Intel Xeon).", "single points in HSE06, DD-PBE0, HISS, with the search for lower states, in our DFT code, 4 runs (145 to 146 atoms): 36 to 65 s each on one H100.", "HSE06 relaxation and single point, in our DFT code, 4 runs (145 to 146 atoms): 20 to 34 s each on one H100.", "r²SCAN force constants by finite differences, in our DFT code, 3 runs (146 atoms): 234 to 536 s each on 8 vCPUs (AMD EPYC, Intel Xeon).", "the molecule H₂ in each method, in our DFT code (2 atoms): 42 s on one H200.", "single points in r²SCAN, HSE06, DD-PBE0, HISS, with the search for lower states, in our DFT code (145 atoms): 100 s on one H100.", "single points in HSE06, with the search for lower states, in our DFT code (145 atoms): 41 s on one H100."]}